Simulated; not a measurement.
{"formula": "Ba3Al3As5", "space_group": "R-3c", "property": "refractive index and optical absorption", "method": {"name": "r²SCAN+rVV10 by independent particles, moved to HSE06's gap, without excitons, local fields, phonons or spin–orbit coupling", "program": "dft", "known_error": "In our tests on 54 crystals with direct gaps over 1.2 eV, it missed the refractive index measured below the gap by 3% on average, while Abbe numbers were about a quarter too high, and absorption near the edge was often only half the measured."}, "notes": ["The onsets share the error of HSE06's gap. In our tests on 150 semiconductors to which it gave 1 to 4 eV, HSE06 missed the measured gap by 0.3 eV on average, and was up to about 1 eV too narrow in ionic ones.", "Coordinates of k are in the reciprocal axes of the conventional cell.", "The remaining notes are on the crystal's structure and ground state.", "The gap in r²SCAN+rVV10 is typically 20 to 30% too narrow, by our tests."], "caution": "Some of these results are doubtful; see the notes after them.", "values": {"refractive_index_at_long_wavelengths": 2.87, "electronic_permittivity": 8.21, "refractive_index_at_589_nm": 3.44, "refractive_index_at_589_nm_by_polarisation": {"across c": 3.44, "along c": 3.43}, "birefringence_at_long_wavelengths": 0.017, "birefringence_at_589_nm": 0.007, "abbe_number": null, "onset_of_direct_absorption_at_1_per_μm_eV": 2.05, "onset_above_band_gap_eV": 0.1, "onset_of_direct_absorption_at_10_per_μm_eV": 2.53, "direct_absorption_at_589_nm_per_μm": 1.3, "efficiency_of_an_ideal_solar_cell_0.5_μm_thick_by_direct_absorption_percent": 20.5}, "structure": {"cell": {"a": 14.969, "c": 29.713}, "sites": [["Ba", "6a", 0, 0, 0.25], ["Ba", "12c", 0, 0, 0.1017], ["Ba", "36f", 0.0243, 0.472, 0.3272], ["Al", "18e", 0.271, 0, 0.25], ["Al", "36f", 0.0315, 0.4767, 0.0489], ["As", "18e", 0.6306, 0, 0.25], ["As", "36f", 0.0393, 0.2237, 0.9313], ["As", "36f", 0.0633, 0.1988, 0.3117]], "relaxed_in": "r²SCAN+rVV10", "starting_structure": "a measured one from the Crystallography Open Database"}, "ground_state": {"method": "r²SCAN+rVV10", "program": "dft", "energy_above_hull_meV_per_atom": 0, "magnetic_order": "none"}, "notes_on_the_results": {"notes": ["Every transition is moved up by 0.32 eV, which makes the least direct gap 1.99 eV, as in HSE06. The band gap in HSE06 is 1.95 eV, and without phonons nothing is absorbed between the two.", "The transition across r²SCAN+rVV10's least direct gap, at the zone-boundary point k = (0, 0.5, 1), is forbidden or nearly so: its Kane energy 2|p|²/m is under 0.01 eV. The first transition at that point whose mean Kane energy is 1 eV or more lies 0.87 eV higher.", "The polarisations' onsets lie close together: their spread, from where one reaches 1 per μm to where all do, is 0.01 eV.", "Up to 9 eV, the mean ε₂, smoothed by 0.1 eV, has a peak of 13 at 4.7 eV.", "Light of 589 nm lies above the direct gap, so the index there is the real part of a complex one, which we haven't tested and which can change fast with the wavelength. The mean index rises by 0.4223 from 656 to 486 nm, for an Abbe number of 5.8, which doesn't count, since the crystal absorbs at or near those wavelengths.", "Sunlight (AM1.5G) offers 15.8 mA/cm² above the band gap of 1.95 eV, of which a film 500 nm thick on a mirror, with no reflection at its front, absorbs 13.5. With only the radiative loss of a perfect absorber with that gap, a film's efficiency would be 20.5%."]}, "run_times": {"this_property": ["HSE06 single point (66 atoms, 4 k-points): 28 s on 32 vCPUs (AMD EPYC).", "r²SCAN+rVV10 single point with independent-particle optics (66 atoms, 16 k-points, 768 bands, k·p interpolation between the k-points): 2.7 min on 16 vCPUs (AMD EPYC).", "r²SCAN+rVV10 single point with independent-particle optics (66 atoms, 16 k-points, 1 k-point for the optics, 210 empty bands): 1.7 min on 16 vCPUs (AMD EPYC).", "Together these used 85 vCPU-minutes."]}}